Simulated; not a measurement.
{"formula": "Cs2HfF6", "space_group": "P-3m1", "property": "the electronic and static permittivities, Born charges and optical vibrations at Γ", "method": {"name": "the dielectric response, starting from the crystal as relaxed in PBE+D3", "program": "our DFT code", "run_in": "PBE+D3", "as_run": ["Our DFT code calculated the response to a field and the vibrations at Γ by perturbation theory in PBE+D3, for the relaxed crystal."], "by_quantity": ["birefringence: PBE+D3, of the electrons alone, at long wavelengths; in size", "refractive index: PBE+D3, of the electrons alone, at long wavelengths"], "in_general": "Perturbation theory gives the electronic permittivity and, except in most magnets, the Born charges. Where it can't take the ground state's functional, another stands in. Harmonic vibrations give the ions' part. Against measurements, r²SCAN's electronic permittivity was typically 5% off (HSE06's 2%), at worst 31% high or 66% low, and the top frequency 3%. Across 120 crystals, r²SCAN's static permittivity was typically 4% off below 20, and 21% above. Our DFT code gives the electrons' response and force constants. A repeat uses VASP. Our own scripts take slopes where runs give only forces or Berry phases, impose symmetry and sum rules, find the modes, and apply Gonze and Lee's formulas."}, "notes": ["Our DFT code calculated the response to a field and the vibrations at Γ by perturbation theory in PBE+D3, for the relaxed crystal."], "structure": {"cell": {"a": 6.434, "c": 5.063}, "sites": [["Cs", "2d", "1/3", "2/3", 0.3063], ["Hf", "1a", 0, 0, 0], ["F", "6i", 0.1512, 0.8488, 0.7794]], "relaxed_in": "PBE+D3", "starting_structure": "a measured one from the Crystallography Open Database"}, "values": {"electronic_permittivity": 2.27, "static_permittivity": 8.3, "refractive_index": 1.508, "birefringence": 0.024, "lowest_optical_vibration_at_Γ_in_cm⁻¹": 51, "highest_vibration_at_Γ_without_the_longitudinal_shift_in_cm⁻¹": 560, "highest_vibration_at_Γ_with_the_longitudinal_shift_in_cm⁻¹": 560}, "notes_on_the_results": {"notes": ["Electronic permittivity ε∞, with the ions held: 2.30 in the plane of a and b and 2.22 along c, with a mean of 2.27. Well below the gap and above the vibrations, the mean gives a refractive index of 1.508, and the birefringence is 0.024, with the lower index for a field along c.", "Born charges in e, as means over directions: Cs +1.36, Hf +4.30, F −1.17 (principal values −1.86, −0.89 and −0.77).", "Static permittivity, with the ions free and the cell held: 8.10 in the plane of a and b and 8.75 along c, with a mean of 8.32. Of the 6.04 that the ions add to the mean, 2.78 comes from the vibration at 70 cm⁻¹ (kinetic energy 52% Cs, 24% Hf and 24% F), 1.51 from that at 56 cm⁻¹ (52% Cs, 28% Hf and 19% F) and 0.69 from that at 194 cm⁻¹ (72% F and 28% Hf). The polar vibrations' mean frequency, weighted by what each adds and taken over inverse squares, is 75 cm⁻¹.", "Optical vibrations at Γ, without the longitudinal shift, in cm⁻¹: 51, 56*, 58, 62 (×2), 70 (×2), 70* (×2), 132* (×2), 147, 161*, 194* (×2), 229 (×2), 240, 446*, 451* (×2), 456 (×2), 560. Those marked * are infrared-active. The lowest one's kinetic energy is 100% Cs, and the highest one's 100% F. With the field that a long polar wave brings, the polar vibrations reach 512 cm⁻¹ at most, so the highest frequency is still the 560 of one that isn't polar."]}, "run_times": {"this_calculation": ["Our DFT code, PBE+D3 DFPT Γ-point phonons, permittivity and Born charges with their ground state (9 atoms, 60 k-points): 2.2 min on 4 vCPUs (Intel Xeon)."]}}